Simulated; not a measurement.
{"formula": "Y3TaO7", "space_group": "Cmcm", "property": "quasiparticle band gap", "method": {"name": "G₀W₀ from r²SCAN, without phonons or spin–orbit coupling, but for the values that name the coupling", "program": "dft", "known_error": "In our tests on 47 oxides of early transition metals, G₀W₀ from r²SCAN was nearly always too wide: by 0.3 eV on average against ten band gaps, and by 1.2 against 37 edges of absorption. With Ti, V or Cr that is probably partly because our basis is incomplete."}, "notes": ["For the gap with spin–orbit coupling, each band edge is moved as the coupling moves it in r²SCAN.", "Excitons absorb light below this gap: by some tens of meV in a covalent semiconductor, by up to several tenths of an eV in an oxide, and by 1 to 4 eV where molecular ions or separate groups, such as NO₂⁻ or VO₄³⁻, hold them.", "The DFT code gives the quasiparticle levels, and our own scripts extrapolate them in plane waves and k-points and interpolate them onto a denser mesh of k-points.", "Coordinates of k are in the reciprocal axes of the conventional cell."], "values": {"band_gap_eV": 5.8, "gap_type": "indirect, but nearly direct", "valence_top_at": "zone-boundary point k = (0, 1, 0)", "conduction_bottom_at": "Γ", "least_direct_gap_eV": 5.88, "least_direct_gap_at": "zone-boundary point k = (0, 1, 0)", "numerical_error_eV": 0.08, "quasiparticle_weight_at_valence_top": 0.77, "quasiparticle_weight_at_conduction_bottom": 0.81, "gap_between_the_same_states_in_r²SCAN_eV": 4.06, "gap_between_the_same_states_with_bare_exchange_eV": 14.6, "band_gap_with_spin_orbit_eV": 5.69, "gap_type_with_spin_orbit": "indirect", "least_direct_gap_with_spin_orbit_eV": 5.8}, "structure": {"cell": {"a": 7.405, "b": 10.488, "c": 7.466}, "sites": [["Y", "4a", 0, 0, 0], ["Y", "8g", 0.2329, 0.267, 0.25], ["Ta", "4b", 0, 0.5, 0], ["O", "4c", 0, 0.138, 0.25], ["O", "4c", 0, 0.4342, 0.25], ["O", "4c", 0, 0.8709, 0.25], ["O", "16h", 0.1968, 0.3754, 0.532]], "relaxed_in": "r²SCAN", "starting_structure": "a calculated one from the Materials Project"}, "ground_state": {"method": "r²SCAN", "program": "dft", "energy_above_hull_meV_per_atom": 0, "band_gap_eV": 4.06, "band_gap_with_spin_orbit_eV": 3.96, "magnetic_order": "none"}, "notes_on_the_results": {"notes": ["On 27 k-points, with the screening and the empty bands cut off at 100 eV, G₀W₀'s gap is an unconverged 5.49 eV. Extrapolating the mesh, from 8 and 27 points, changes that by 0.00 eV. Extrapolating the basis, by runs with harder PAW files and cutoffs of up to 260 eV on a coarser mesh, and by a remainder that is fitted to higher cutoffs in small cells, changes it by +0.31 eV. The numerical error is about ±0.08 eV, mostly from the basis."]}, "run_times": {"this_property": ["G₀W₀@r²SCAN quasiparticle energies with their ground state, 3 runs (22 atoms): from 24 s (4 k-points, 746 bands, 100 eV screening cutoff) to 56 s (4 k-points, 810 bands, 105 eV screening cutoff) on 4 vCPUs (AMD EPYC), summing to 2.1 min.", "G₀W₀@r²SCAN quasiparticle energies with their ground state, 2 runs (22 atoms): 34 s (4 k-points, 1,497 bands, 165 eV screening cutoff) and 35 s (3×3×3 k-mesh, 746 bands, 100 eV screening cutoff) on 16 vCPUs (AMD EPYC).", "G₀W₀@r²SCAN quasiparticle energies with their ground state (22 atoms, 4 k-points, 2,862 bands, 260 eV screening cutoff): 2.0 min on 60 vCPUs (Intel Xeon).", "r²SCAN single point with band energies (22 atoms, 36 k-points, bands at 8 k-points): 15 s on 4 vCPUs (AMD EPYC).", "r²SCAN+SOC single point with band energies (22 atoms, 36 k-points, with a search for the band edges over many further k-points): 13 s on 16 vCPUs (AMD EPYC).", "Together these used 2.5 vCPU-hours."]}}